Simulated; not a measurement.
{"formula": "Ba3CaSb2O9", "space_group": "P-3m1", "property": "Mössbauer parameters", "of": {"nucleus": "121Sb"}, "method": {"name": "r²SCAN", "program": "dft", "known_error": "In our tests its isomer shifts missed 16 measured ones by 0.5 mm/s on average, and its quadrupole couplings missed 83 measured ones of various elements, three of them Sb's, by 10% in the median."}, "notes": ["The parameters are for atoms at rest. Velocities are for the γ ray of 37.13 keV. The coupling is eQVzz, for the ground level's tabulated quadrupole moment Q of −543 mb (Stone, IAEA, INDC(NDS)-0833, 2021).", "The isomer shift is against InSb, from the density at the nucleus by a straight line that is fitted to the measured shifts of 16 sites. In our tests that line put InSb itself at +0.47 mm/s, and not at zero. How well it ranks similar crystals hasn't been tested.", "Spin–orbit coupling is left out, which can move the gradients at and beside Sb. In our tests it moved some heavy elements' by next to nothing, and Bi's in Bi₂Se₃ by over half.", "The remaining notes are on the crystal's structure and ground state.", "The gap in r²SCAN is typically 20 to 30% too narrow, by our tests."], "caution": "The crystal's structure or ground state is in some doubt; see the notes after the results.", "structure": {"cell": {"a": 5.894, "c": 7.279}, "sites": [["Ba", "1a", 0, 0, 0], ["Ba", "2d", "1/3", "2/3", 0.3402], ["Ca", "1b", 0, 0, 0.5], ["Sb", "2d", "1/3", "2/3", 0.8348], ["O", "3e", 0.5, 0, 0], ["O", "6i", 0.1756, 0.8244, 0.6875]], "relaxed_in": "r²SCAN", "starting_structure": "a calculated one from the Alexandria database"}, "values": {"sites": {"Sb": {"isomer_shift_mm_per_s": 7.71, "quadrupole_coupling_mm_per_s": -3.04, "Vzz_1e21_V_per_m2": 6.94, "asymmetry": 0, "Vzz_axis": "along c"}}}, "ground_state": {"method": "r²SCAN", "program": "dft", "energy_above_hull_meV_per_atom": 7, "magnetic_order": "none"}, "notes_on_the_results": {"notes": ["By Löwdin's projections, Sb's valence shell holds 0.96 s and 1.79 p electrons, of which the p orbital along the axis of Vzz holds 0.59 electrons, and the two across it 0.60 each on average. These counts move charge from anions to cations, so they compare only between sites with like neighbours, and to about 0.03 electron. In our tests an imbalance of under 0.2 electron followed the gradient poorly. In a few test crystals an s electron was worth about −19 mm/s of shift, and a p electron +1.", "The remaining notes are on the crystal's structure and ground state.", "The crystal lies 7 meV per atom above another structure of this formula, a measured one (COD 2104082) in space group C2/c."]}, "run_times": {"this_property": ["r²SCAN single point with electric field gradients (15 atoms, 240 k-points): 11 s on 4 vCPUs (AMD EPYC).", "r²SCAN single point (15 atoms, 240 k-points): 14 s on 4 vCPUs (AMD EPYC).", "Together these used 1.7 vCPU-minutes."]}}